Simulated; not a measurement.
{"formula": "Ba2FeNbO6", "space_group": "P6_3/mmc", "property": "orbital make-up of the electronic states", "method": {"name": "r²SCAN+U (U = 2.5 eV on Fe), with Löwdin's projections of the states", "program": "our DFT code", "known_error": "In our tests on eleven compounds of Cr to Ni, VASP's U, which acts on other orbitals than our DFT code's, gave the d states 1 to 9 points more of the valence edge, in one made the lowest empty state another band's, and moved the d states' centre up by up to 0.4 eV and the anion's p down by up to 0.6 in the five where those were compared, while another choice of orbitals often changes a share by 10 to 60% of itself."}, "notes": ["Our DFT code projects the states on free atoms' orbitals, made orthogonal by Löwdin's method, and our own script averages over energy, so counts and shares are approximate.", "A shell's centre is the mean energy of the middle 80% of its filled states, over all its element's atoms, and its marks are the means around their 10% and 90% points. Its count includes its share of the bonds, so a formally empty shell has one too.", "What a shell has below the lowest energy that is counted, as in the 2s bands of N, O and F, is left out, so its count can be short.", "Energies are from the valence-band top, and states are counted down to −12 eV, or −17 for Ba 5p. A shell may have gaps between its marks, so its centre is a mean and needn't be a level. Weight in a distant band can pull a mark far out, and the centre too.", "The U lowers the filled states of the shell that it acts on and raises the empty ones, so these figures depend on its size.", "The shares of the highest filled and the lowest empty state are means over any states that are degenerate with them. Those within 0.3 eV can differ, since a flatter band nearby can outweigh that state.", "The rest of the states lies in shells that aren't named, such as most elements' outer s, or in no orbital, as between the atoms. Most metals' empty p shells aren't projected on, so their neighbours' counts and shares take in part of that weight.", "The empty d shell of Ba is projected on for the shares, and not for the counts.", "The d shell of Ba is wide enough to take in part of the neighbours' states, so its weight in the filled states can be too high.", "These states are calculated without spin–orbit coupling, which would split Ba 5p.", "The remaining notes are on the crystal's structure and ground state.", "In our tests on oxides, the gap in r²SCAN with a U missed measured ones by 0.5 eV on average, and was about as often too wide as too narrow.", "r²SCAN+U can choose the wrong magnetic order, or give one to a crystal that really has none."], "values": {"filled_shells": {"Ba 5p": {"electrons_per_atom": 5.9, "centre_eV": -11.02, "lower_mark_eV": -11.3, "upper_mark_eV": -9.7}, "Fe 3d": {"electrons_per_atom": 5.7, "centre_eV": -5.61, "lower_mark_eV": -6.7, "upper_mark_eV": -1.7}, "Nb 4d": {"electrons_per_atom": 2.6, "centre_eV": -4.25, "lower_mark_eV": -6.1, "upper_mark_eV": -2.9}, "O 2p": {"electrons_per_atom": 5.1, "centre_eV": -2.6, "lower_mark_eV": -5.0, "upper_mark_eV": -0.9}}, "shares_within_0.3_eV_of_the_valence_band_top_percent": {"O 2p": 79, "Fe 3d": 14, "Ba 5d": 2, "Nb 4d": 1, "the rest": 4}, "shares_within_0.3_eV_of_the_conduction_band_bottom_percent": {"Fe 3d": 65, "Nb 4d": 20, "O 2p": 10, "Ba 5d": 3, "the rest": 2}, "shares_of_the_highest_filled_state_percent": {"O 2p": 83, "Fe 3d": 12, "Ba 5d": 2, "Nb 4d": 1, "the rest": 3}, "shares_of_the_lowest_empty_state_percent": {"Fe 3d": 55, "Nb 4d": 29, "O 2p": 8, "Ba 5d": 5, "the rest": 3}}, "structure": {"cell": {"a": 5.782, "c": 19.003}, "sites": [["Ba", "2a", 0, 0, 0], ["Ba", "2c", "1/3", "2/3", 0.25], ["Ba", "4f", "1/3", "2/3", 0.6412], ["Fe", "4e", 0, 0, 0.1822], ["Nb", "4f", "1/3", "2/3", 0.0634], ["O", "6g", 0.5, 0, 0], ["O", "6h", 0.8461, 0.6922, 0.25], ["O", "12k", 0.1709, 0.3418, 0.1199]], "relaxed_in": "r²SCAN+U (U = 2.5 eV on Fe)", "starting_structure": "a calculated one from the Materials Project"}, "ground_state": {"method": "r²SCAN+U", "program": "our DFT code", "energy_above_hull_meV_per_atom": 26, "magnetic_order": "antiferromagnetic"}, "notes_on_the_results": {"notes": ["The highest energy at which Ba 5p holds most of the states is −10.66 eV, and the next band begins 3.70 eV above that.", "The remaining notes are on the crystal's structure and ground state.", "The crystal lies 26 meV per atom above another structure of this formula, one from the Materials Project in space group Fm-3m."]}, "run_times": {"this_property": ["Our DFT code, r²SCAN+U single point with density of states, 2 runs (80 atoms, 45 k-points, 180-point k-mesh for the density of states, spin-polarised): 23 to 28 min each on 16 vCPUs (Intel Xeon).", "Of these, the runs added for the analysis of the shells (methods run: r²SCAN+U) used 6.2 vCPU-hours.", "Of these, the runs added for the analysis of the band edges (methods run: r²SCAN+U) used 7.5 vCPU-hours.", "A calculation may also rest on runs that weren't added for it."]}}